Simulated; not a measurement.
{"formula": "KAgAmTe3", "space_group": "Cmcm", "property": "Bader charges", "method": {"name": "r²SCAN+rVV10, with Bader's analysis of the density", "program": "our DFT code", "known_error": "In our tests on over 100 crystals, our DFT code's and VASP's mean charges of an element differed by 0.01 e in the median, and by about 0.3 e at most, in perchlorates, where our DFT code's match a calculation with all the electrons."}, "notes": ["A Bader charge is not an oxidation state: in a salt it's usually smaller, and in an alloy it also counts how the atoms share the space.", "Our own script averages the atoms' charges, and gives any maximum of the density on a bond between two like atoms of a non-metal or metalloid to those atoms.", "Electrons between the atoms, as in an electride, count as an atom's unless the density has a maximum there.", "The values leave out spin–orbit coupling.", "The remaining notes are on the crystal's structure and ground state.", "Nearly all the compounds of Am from which the hull is built are copies of like elements' compounds, so a missing competing phase is likelier than usual.", "A partly filled 5f shell has several states in r²SCAN, and a calculation can end in one that is up to 0.1 eV per atom above the lowest, with another gap and another ranking of the magnetic orders. In our tests, r²SCAN's volumes for metals with moments on americium ran from 4 to 15% too large. In our tests against measurement, r²SCAN bound trivalent americium too weakly, by about 0.8 eV for each Am atom, and tetravalent by 0.4. So it can make americium divalent where it really isn't.", "The ground state's moments on americium are the spins alone, without the orbital moments that spin–orbit coupling brings. In trivalent americium, the usual kind, the orbital moment cancels the spin, so americium may really have no moment.", "DFT can miss strong correlation in the 5f bands of americium, so the real states at the Fermi level may be quite different.", "r²SCAN+rVV10 can give a metal moments that are too large, or that the real one lacks, and can choose the wrong order."], "structure": {"cell": {"a": 4.471, "b": 15.235, "c": 11.472}, "sites": [["K", "4c", 0, 0.2462, 0.25], ["Ag", "4c", 0, 0.5366, 0.25], ["Am", "4a", 0, 0, 0], ["Te", "4c", 0, 0.9244, 0.25], ["Te", "8f", 0, 0.3634, 0.5499]], "relaxed_in": "r²SCAN+rVV10", "starting_structure": "a guess, made by putting other elements into a structure that a learned potential had relaxed, and scaling its cell"}, "values": {"mean_charges_e": {"K": 0.81, "Ag": 0.01, "Am": 1.47, "Te": -0.76}, "mean_basin_volumes_Å3": {"K": 22.0, "Ag": 22.7, "Am": 21.9, "Te": 42.9}}, "ground_state": {"method": "r²SCAN+rVV10", "program": "our DFT code", "energy_above_hull_meV_per_atom": 54, "magnetic_order": "antiferromagnetic"}, "run_times": {"this_property": ["Our DFT code, r²SCAN+rVV10 single point with Bader charges (24 atoms, 144 k-points, spin-polarised): 10 min on 16 vCPUs (Intel Xeon)."]}}